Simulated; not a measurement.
{"formula": "TiSe2", "space_group": "R-3m", "property": "electric field gradients and quadrupole couplings", "method": {"name": "r²SCAN+rVV10", "program": "dft", "known_error": "In our tests on 74 crystals, 83 quadrupole couplings of various elements lay typically 10% from the measured ones, and within 25% four times in five, though small ones can be far off."}, "notes": ["The gradients are for atoms at rest. Vzz is the tensor's principal value of largest size. A coupling is the size of eQVzz/h, for the isotope's tabulated quadrupole moment Q (Stone, IAEA, INDC(NDS)-0833, 2021)."], "caution": "Some of these results are doubtful; see the notes after them.", "values": {"sites": {"Ti": {"Vzz_1e21_V_per_m2": -2.29, "asymmetry": 0.0, "Vzz_axis": "along c", "isotope": "49Ti", "quadrupole_coupling_size_MHz": 13.7, "highest_NQR_line_MHz": 2.93}, "Se": {"Vzz_1e21_V_per_m2": -4.43, "asymmetry": 0.01}}}, "structure": {"cell": {"a": 3.541, "c": 18.834}, "sites": [["Ti", "3a", 0, 0, 0], ["Se", "6c", 0, 0, 0.2524]], "relaxed_in": "r²SCAN+rVV10", "starting_structure": "a calculated one from the Alexandria database"}, "ground_state": {"method": "r²SCAN+rVV10", "program": "dft", "energy_above_hull_meV_per_atom": 11, "magnetic_order": "none"}, "notes_on_the_results": {"notes": ["At Se, a coarser mesh of k-points may change the gradient by up to a quarter, or by 0.04 × 10²¹ V/m² where it is small.", "The remaining notes are on the crystal's structure and ground state.", "The crystal's relaxation began in space group C2/m with 3 atoms in the primitive cell, and ended within 0.03 Å of the higher symmetry of space group R-3m.", "The crystal lies 11 meV per atom above another structure of this formula, in space group P-3m1."]}, "run_times": {"this_property": ["r²SCAN+rVV10 single point with electric field gradients, 2 runs (3 atoms): 19 s (5,819 k-points) and 33 s (15,552 k-points) on 16 vCPUs (AMD EPYC)."]}}